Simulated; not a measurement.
{"formula": "CoSb2S2O4F12", "space_group": "P-1", "property": "surface energy and band edges", "of": {"face": "(0 0 1)", "termination": "F, with F at 0.46 Å and O at 0.61 Å beneath it as cut"}, "method": {"name": "r²SCAN+U+rVV10 (U = 2.3 eV on Co) on a slab, with HSE06 for the band edges that are marked so", "program": "dft", "known_error": "Magnets with a gap are untested, and on ten faces of other crystals ionisation energies were on average 0.8 eV too low in r²SCAN and 0.4 eV off in HSE06, and up to 1.7 and 1.1 too low. No slab in those tests had a U."}, "notes": ["The slab was started in the crystal's magnetic order, and no other was tried at the face.", "Layers, chains or molecules can stay where the learned potential left them, with forces under the limit, so the outer atoms' moves are unsure.", "The moments are sizes, for each element's outermost atoms, however deep those lie. Each is within a sphere whose radius is about 0.4 of its atom's shortest bond, so a change in that bond at the face changes the value by that alone.", "The cut breaks no bond between nearest neighbours.", "In the slab's middle, the orbitals that have a U started from the crystal's own filling. Near its faces they went on from a thinner slab's, which had started from that too. The free atoms were slightly shaken. The outer ions' other fillings weren't searched, and one may lie lower.", "The slab is bare and stoichiometric. A learned potential (PET-OMat) chose its cut and starting positions, from which r²SCAN+U+rVV10 relaxed it, with its middle held. A reconstruction may have been missed.", "The values leave out spin–orbit coupling.", "The remaining notes are on the crystal's structure and ground state.", "In our tests on five chlorides and bromides, the gap in r²SCAN with a U was up to 1.5 eV too narrow. We have tested no fluoride, whose gap may be several eV too narrow.", "r²SCAN+U+rVV10 can choose the wrong magnetic order, or give one to a crystal that really has none."], "caution": "Some of these results are doubtful; see the notes after them.", "structure": {"cell": {"a": 4.913, "b": 7.674, "c": 8.28, "alpha": 97.97, "beta": 90.69, "gamma": 97.92}, "sites": [["Co", "1a", 0, 0, 0], ["Sb", "2i", 0.4656, 0.7628, 0.2372], ["S", "2i", -0.0267, 0.6782, 0.7018], ["O", "2i", 0.1055, 0.7928, 0.8458], ["O", "2i", 0.2958, 0.2891, 0.342], ["F", "2i", 0.1957, 0.9132, 0.1896], ["F", "2i", 0.2639, 0.7022, 0.417], ["F", "2i", 0.2575, 0.5743, 0.1], ["F", "2i", 0.2641, 0.3805, 0.734], ["F", "2i", 0.3274, 0.0396, 0.6395], ["F", "2i", 0.3522, 0.1632, 0.9553]], "relaxed_in": "r²SCAN+U+rVV10 (U = 2.3 eV on Co)", "starting_structure": "a measured one from the Crystallography Open Database", "slab": {"atoms": 63, "thickness_A": 24.6, "surface_cell": {"a": 4.91, "b": 7.67, "gamma": 97.9}}}, "values": {"surface_energy_J_per_m2": 0.11, "ionisation_energy_eV": 8.67, "electron_affinity_eV": 5.26, "ionisation_energy_hse06_eV": 9.13, "electron_affinity_hse06_eV": 4.75, "gap_at_face_eV": 3.41, "tensile_surface_stress_averaged_over_directions_N_per_m": 0.2, "outer_atoms_move_out_from_slab_middle_A": {"F": 0.02}, "moment_within_spheres_of_topmost_atoms_μB": {"Co": 2.65}, "their_moment_within_spheres_in_the_crystal_μB": {"Co": 2.65}}, "ground_state": {"method": "r²SCAN+U+rVV10", "program": "dft", "energy_above_hull_meV_per_atom": 20, "magnetic_order": "ferromagnetic", "kind_of_order_is_decided_in_this_method": false}, "notes_on_the_results": {"notes": ["In HSE06 the crystal and the slab may have their open shells in different states, so its band edges are less sure.", "The remaining notes are on the crystal's structure and ground state.", "Its volume ends 7% smaller than in the measured structure from which it began. The calculation leaves out thermal and zero-point expansion.", "The magnetic order is undecided, since the lowest states are too close to rank with confidence."]}, "run_times": {"this_property": ["The learned potential PET-OMat, first guess at the structure, which DFT may not use (21 atoms): 11 s on 4 vCPUs (Intel Xeon).", "The learned potential PET-OMat, screening and relaxations of candidate slabs, 4 runs: from 2.5 min (at most 96 atoms, 1 face) to 7.8 min (at most 200 atoms, 1 face) on 16 vCPUs, summing to 19 min.", "r²SCAN+U+rVV10 relaxation in a fixed cell, 9 runs (spin-polarised): from 41 s (21 atoms, 45 k-points, 7 steps) to 4.9 min (63 atoms, 8 k-points, cell with vacuum, 14 steps) on 16 vCPUs (AMD EPYC), summing to 20 min.", "r²SCAN+U+rVV10 single point, 11 runs (spin-polarised): from 14 s (21 atoms, 45 k-points) to 99 s (63 atoms, 15 k-points, cell with vacuum) on 16 vCPUs (AMD EPYC), summing to 9.6 min.", "r²SCAN+U+rVV10 single point with band energies, 5 runs (spin-polarised): from 13 s (21 atoms, 20 k-points, bands at 1 k-point) to 3.3 min (63 atoms, 15 k-points, bands at 29 k-points, cell with vacuum) on 16 vCPUs (AMD EPYC), summing to 9.5 min.", "HSE06 single point with band energies (21 atoms, 20 k-points, bands at 5 k-points, spin-polarised): 91 s on 16 vCPUs (AMD EPYC).", "HSE06 single point, 2 runs (42 atoms, 6 k-points, spin-polarised, cell with vacuum): 29 to 50 min each on 16 vCPUs (AMD EPYC).", "Together these used 37 vCPU-hours.", "These runs were for 3 cuts of its faces together."]}}